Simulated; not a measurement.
{"formula": "C8H10Cl2MnN4O2", "space_group": "C2/c", "property": "orbital make-up of the electronic states", "method": {"name": "r²SCAN+rVV10, with Löwdin's projections of the states", "program": "our DFT code", "known_error": "In our tests on 61 crystals, our DFT code and VASP agreed within 0.05 eV on a centre and 1 point on a share nine times in ten, but another choice of orbitals often changes a share by 10 to 60% of itself, and typically moves a centre by 0.1 eV, or by 0.3 for an early metal's d and 0.7 for a metal's p."}, "notes": ["Our DFT code projects the states on free atoms' orbitals, made orthogonal by Löwdin's method, and our own script averages over energy, so counts and shares are approximate.", "A shell's centre is the mean energy of the middle 80% of its filled states, over all its element's atoms, and its marks are the means around their 10% and 90% points. Its count includes its share of the bonds, so a formally empty shell has one too.", "What a shell has below the lowest energy that is counted, as in the 2s bands of N, O and F, is left out, so its count can be short.", "Energies are from the valence-band top, and states are counted down to −12 eV. A shell may have gaps between its marks, so its centre is a mean and needn't be a level. Weight in a distant band can pull a mark far out, and the centre too.", "The shares of the highest filled and the lowest empty state are means over any states that are degenerate with them. Those within 0.3 eV can differ, since a flatter band nearby can outweigh that state.", "The rest of the states lies in shells that aren't named, such as most elements' outer s, or in no orbital, as between the atoms. Most metals' empty p shells aren't projected on, so their neighbours' counts and shares take in part of that weight.", "The remaining notes are on the crystal's structure and ground state.", "Without a U, the gap in r²SCAN+rVV10 of a compound with moments on an open d shell can be several times too narrow.", "r²SCAN+rVV10 can choose the wrong magnetic order, or give one to a crystal that really has none."], "values": {"filled_shells": {"Mn 3d": {"electrons_per_atom": 5.2, "centre_eV": -1.88, "lower_mark_eV": -4.1, "upper_mark_eV": -0.1}, "C 2p": {"electrons_per_atom": 2.3, "centre_eV": -6.29, "lower_mark_eV": -9.4, "upper_mark_eV": -2.9}, "O 2p": {"electrons_per_atom": 5.0, "centre_eV": -4.55, "lower_mark_eV": -8.3, "upper_mark_eV": -2.1}, "N 2p": {"electrons_per_atom": 3.2, "centre_eV": -5.27, "lower_mark_eV": -8.8, "upper_mark_eV": -2.7}, "H 1s": {"electrons_per_atom": 0.5, "centre_eV": -7.09, "lower_mark_eV": -9.1, "upper_mark_eV": -4.3}, "Cl 3p": {"electrons_per_atom": 5.7, "centre_eV": -2.54, "lower_mark_eV": -3.8, "upper_mark_eV": -1.6}}, "shares_within_0.3_eV_of_the_valence_band_top_percent": {"Mn 3d": 57, "N 2p": 17, "Cl 3p": 16, "C 2p": 2, "H 1s": 1, "the rest": 7}, "shares_within_0.3_eV_of_the_conduction_band_bottom_percent": {"C 2p": 62, "N 2p": 30, "Mn 3d": 3, "Cl 3p": 1, "O 2p": 1, "the rest": 4}, "shares_of_the_highest_filled_state_percent": {"Mn 3d": 54, "Cl 3p": 25, "N 2p": 12, "C 2p": 2, "H 1s": 1, "the rest": 5}, "shares_of_the_lowest_empty_state_percent": {"C 2p": 61, "N 2p": 28, "Mn 3d": 5, "Cl 3p": 1, "the rest": 4}}, "structure": {"cell": {"a": 17.497, "b": 7.918, "c": 9.915, "beta": 123.67}, "sites": [["Mn", "4e", 0, 0.2191, 0.25], ["C", "8f", 0.0443, 0.0375, 0.5632], ["C", "8f", 0.1612, 0.2192, 0.631], ["C", "8f", 0.1628, 0.0488, 0.8279], ["C", "8f", 0.206, 0.1691, 0.7914], ["O", "8f", 0.0774, 0.2726, 0.9482], ["N", "8f", 0.0815, 0.0165, 0.2139], ["N", "8f", 0.0806, 0.1524, 0.5159], ["H", "8f", 0.0757, 0.3571, 0.8754], ["H", "8f", 0.0803, 0.3383, 0.0338], ["H", "8f", 0.1894, 0.3132, 0.5907], ["H", "8f", 0.1939, 0.0023, 0.9504], ["H", "8f", 0.2273, 0.2804, 0.1163], ["Cl", "8f", 0.1146, 0.4212, 0.2806]], "relaxed_in": "r²SCAN+rVV10", "starting_structure": "a measured one from the Crystallography Open Database"}, "ground_state": {"method": "r²SCAN+rVV10", "program": "our DFT code", "energy_above_hull_meV_per_atom": 200, "magnetic_order": "antiferromagnetic"}, "notes_on_the_results": {"notes": ["The remaining notes are on the crystal's structure and ground state.", "Its volume ends 6% smaller than in the measured structure from which it began. The calculation leaves out thermal and zero-point expansion."]}, "run_times": {"this_property": ["Our DFT code, r²SCAN+rVV10 single point with density of states (54 atoms, 4×4×4 k-mesh, 9×9×9 k-mesh for the density of states, spin-polarised): 11 min on 16 vCPUs (AMD EPYC)."]}}